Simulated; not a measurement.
{"formula": "Ca5YMg6", "space_group": "Immm", "property": "orbital make-up of the electronic states", "method": {"name": "r²SCAN, with Löwdin's projections of the states", "program": "our DFT code", "known_error": "In our tests on 61 crystals, our DFT code and VASP agreed within 0.05 eV on a centre and 1 point on a share nine times in ten, but another choice of orbitals often changes a share by 10 to 60% of itself, and typically moves a centre by 0.1 eV, or by 0.3 for an early metal's d and 0.7 for a metal's p."}, "notes": ["Our DFT code projects the states on free atoms' orbitals, made orthogonal by Löwdin's method, and our own script averages over energy, so counts and shares are approximate.", "A shell's centre is the mean energy of the middle 80% of its filled states, over all its element's atoms, and its marks are the means around their 10% and 90% points. Its count includes its share of the bonds, so a formally empty shell has one too.", "Energies are from the Fermi level, and states are counted down to −17 eV. A shell may have gaps between its marks, so its centre is a mean and needn't be a level. Weight in a distant band can pull a mark far out, and the centre too.", "Densities of states are of both spins, and are converged to about 5%, except beside narrow peaks and in dips. Those at the Fermi level are averaged over about 0.1 eV, so beside a steep edge they take in its tail.", "The empty d shell of Ca is projected on for the shares, and not for the counts.", "The d shells of Ca and Y are wide enough to take in part of the neighbours' states, so their weight in the filled states and at the Fermi level can be too high."], "caution": "Some of these results are doubtful; see the notes after them.", "values": {"filled_shells": {"Y 4d": {"electrons_per_atom": 2.8, "centre_eV": -0.94, "lower_mark_eV": -2.5, "upper_mark_eV": -0.2}}, "states_at_the_fermi_level_per_eV_per_atom": 0.76, "mean_states_per_eV_per_atom_in_ranges_from_the_fermi_level": {"−1.5 to 0 eV": 0.64, "−0.3 to 0 eV": 0.82, "0 to 0.3 eV": 0.7, "0 to 1.5 eV": 0.65}, "shares_at_the_fermi_level_percent": {"Ca 3d": 39, "Y 4d": 19, "the rest": 42}, "states_at_the_fermi_level_per_eV_per_atom_of_its_element": {"Ca 3d": 0.72, "Y 4d": 1.75}}, "structure": {"cell": {"a": 5.574, "b": 7.878, "c": 16.736}, "sites": [["Ca", "2a", 0, 0, 0], ["Ca", "4i", 0, 0, 0.3321], ["Ca", "4j", 0.5, 0, 0.1648], ["Y", "2d", 0.5, 0, 0.5], ["Mg", "4h", 0, 0.2368, 0.5], ["Mg", "8l", 0, 0.2575, 0.1638]], "relaxed_in": "r²SCAN", "starting_structure": "a calculated one from the Alexandria database"}, "ground_state": {"method": "r²SCAN", "program": "our DFT code", "energy_above_hull_meV_per_atom": 19, "magnetic_order": "none"}, "notes_on_the_results": {"notes": ["Within 1.5 eV of the Fermi level the density of states, per eV and atom and averaged over about 0.1 eV, is highest (0.96) at −0.40 eV. Within 1.5 eV of the Fermi level it is lowest (0.39) at −1.30 eV.", "The rest of the states lies in shells that aren't named, such as most elements' outer s, or in no orbital, as between the atoms. At the Fermi level it is so large that the named shells are a poor description. Most metals' empty p shells aren't projected on, so their neighbours' counts and shares take in part of that weight."]}, "run_times": {"this_property": ["Our DFT code, r²SCAN single point with density of states, 2 runs (12 atoms, 7×7×7 k-mesh, 13×13×13 k-mesh for the density of states): 48 to 55 s each on 16 vCPUs (AMD EPYC).", "Of these, the runs added for the analysis of the shells (methods run: r²SCAN) used 15 vCPU-minutes.", "Of these, the runs added for the analysis of the Fermi level (methods run: r²SCAN) used 13 vCPU-minutes.", "A calculation may also rest on runs that weren't added for it."]}}